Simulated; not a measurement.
{"material": "amorphous Si₆₉H₂₃N₈ at 2.060 g/cm³", "family": "covalent amorphous films", "design": {"base": "Si", "second": "H", "second_percent": 23, "third": "N", "third_percent": 8, "fourth": null, "fourth_percent": 0, "packing": 90}, "nominal_atomic_percent": {"H": 23.0, "N": 8.0, "Si": 69.0}, "method": "One cell of this glass, which learned potentials quenched from the melt and DFT then relaxed. One cell's values scatter about the glass's. Springs hindered gas molecules from forming while it was hot, and where there is Si they also hinder any O from bonding to C or H. The density is an input. So fast a quench leaves far more dangling bonds than a real film has, and the composition may really crystallise or unmix. VASP then calculated the cells in r²SCAN+rVV10 at one k-point, without spin. A cell counts as relaxed if no force is over 0.15 eV/Å. A learned potential proposes how the ions follow a strain or a field, and directions in which it slides are pinned. That can leave one cell's modulus a fifth too high. The moduli are Voigt's averages, an upper bound. Neighbours are counted within 0.4 Å of the sum of their covalent radii but not across four-membered rings, and their means are over the atoms other than hydrogen. The mean bond length averages each kind of bond's median, and leaves out bonds to hydrogen. The formation energy is from the elements' crystals and molecules, whose runs had their own cutoff and k-meshes, with no correction. The electrons' responses are plain r²SCAN's. The spectrum is of independent electrons on a finer mesh, with the empty bands raised by HSE06's shift. The index is at 633 nm, from ε∞ in a finite field, with that spectrum's dispersion. A defect's absorption can pull a cell's index below √ε∞.", "check_against_measurements": {"summary": "Against measurements on deposited films, at their measured densities, this method's mean error, and its root-mean-square error in a change, were: Young's modulus 15% high and 31% (9 cases, and 4 with no value); index 31% high and 76% (10 cases, and 7 with no value); dielectric constant κ 4% low and 23% (13 cases, and 1 with no value). Over amorphous materials of all sorts, they were 1% high and 2% for 50 bond lengths, and 1% high and 13% for 53 coordination numbers. The index did no better than predicting no change. No formation energy or thermal conductivity was compared.", "properties": {"Young's modulus": {"bar": "missed, with an error in a change of 31%, against a bar of 22% and 143% for predicting no change", "least_change_taken_as_resolved": "37%"}, "dielectric constant κ": {"bar": "missed, with an error in a change of 23%, against a bar of 15% and 40% for predicting no change", "least_change_taken_as_resolved": "27%"}, "mean bond length": {"bar": "missed, with an error in a change of 2.7% among films, against a bar of 2% and 22% for predicting no change", "least_change_taken_as_resolved": "4%"}, "mean coordination number": {"bar": "missed, with an error in a change of 13% (15% among films), against a bar of 10% and 69% for predicting no change", "least_change_taken_as_resolved": "17%"}}, "failed": {"refractive index": "an error in a change of 76%, against a bar of 3.5% and 18% for predicting no change"}}, "doubts": ["Its gap in r²SCAN is under 0.25 eV on the spectrum's finer mesh, and defect levels often inflate such a cell's ε∞, which here is 10.9."], "atoms_in_the_cell": {"H": 28, "N": 10, "Si": 83}, "density_g_per_cm3": 2.06, "youngs_modulus_gpa": 82.211, "mean_coordination": 3.828, "mean_bond_length_angstrom": 2.257, "formation_energy_ev_per_atom": 0.111, "pressure_gpa": -0.719, "static_dielectric_constant": 12.77, "refractive_index": 3.674, "bulk_modulus_gpa": 51.488, "shear_modulus_gpa": 33.314, "electronic_dielectric_constant": 10.874, "hse06_gap_between_levels_at_gamma_ev": 0.782, "failures": [], "structure_from_the_learned_potential": {"cubic_cell_side_angstrom": 12.63, "positions_angstrom": {"H": [[11.169, 8.373, 9.54], [5.474, 1.013, 10.903], [8.936, 6.439, 3.256], [8.864, 8.993, 9.788], [1.556, 7.179, 12.02], [11.272, 5.437, 11.904], [7.071, 6.222, 1.508], [7.211, 8.109, 12.624], [8.295, 8.417, 2.069], [12.468, 10.502, 4.466], [10.295, 8.205, 7.135], [0.996, 4.754, 2.099], [8.631, 12.47, 5.003], [10.804, 10.158, 8.192], [6.398, 9.914, 1.864], [10.085, 10.149, 5.465], [11.097, 1.75, 10.126], [9.528, 6.682, 10.115], [8.937, 12.569, 7.197], [8.59, 8.255, 4.914], [6.677, 7.106, 5.169], [0.357, 0.824, 6.977], [3.894, 1.721, 7.356], [5.337, 12.61, 5.255], [5.567, 10.099, 4.723], [7.229, 9.638, 7.907], [10.431, 8.76, 3.515], [7.804, 5.973, 11.817]], "N": [[11.742, 11.889, 9.918], [8.684, 0.549, 2.486], [11.215, 9.96, 1.333], [10.916, 5.638, 0.222], [10.225, 8.394, 11.972], [8.505, 10.544, 0.453], [1.859, 4.737, 6.106], [3.874, 8.349, 5.596], [8.474, 10.466, 3.387], [0.202, 1.083, 11.74]], "Si": [[11.357, 0.845, 4.746], [4.801, 2.177, 11.57], [0.055, 11.807, 3.752], [0.943, 2.386, 12.621], [9.862, 1.654, 3.14], [8.772, 3.507, 4.131], [2.642, 6.143, 12.098], [10.282, 4.343, 1.199], [8.455, 3.102, 0.023], [3.531, 11.912, 0.507], [9.934, 8.09, 10.29], [11.443, 8.437, 2.175], [0.089, 2.671, 4.053], [7.86, 6.836, 0.408], [2.519, 8.817, 4.517], [2.375, 2.194, 3.961], [3.862, 8.321, 8.992], [5.171, 4.388, 5.268], [7.612, 4.246, 9.183], [10.172, 2.502, 8.063], [4.004, 11.32, 2.693], [11.672, 2.492, 1.716], [4.452, 7.076, 10.869], [1.499, 4.222, 11.24], [2.321, 12.421, 4.033], [0.369, 6.707, 8.425], [2.862, 4.382, 4.732], [8.448, 5.544, 7.364], [8.389, 0.174, 10.356], [6.15, 3.915, 12.304], [3.762, 2.737, 2.149], [6.98, 2.367, 7.714], [4.724, 10.516, 9.513], [10.626, 0.436, 7.01], [10.164, 7.144, 0.568], [8.038, 12.11, 3.698], [0.538, 7.483, 3.777], [1.834, 5.657, 2.954], [12.202, 3.63, 7.99], [3.175, 2.981, 10.166], [6.182, 10.699, 7.72], [7.629, 1.117, 1.179], [11.553, 0.497, 0.184], [2.888, 1.18, 8.781], [3.297, 9.024, 2.101], [8.679, 3.405, 6.469], [4.672, 9.942, 5.91], [3.542, 6.505, 1.63], [10.734, 6.776, 7.09], [2.521, 10.868, 5.743], [10.435, 11.82, 11.079], [3.089, 1.532, 0.36], [5.282, 11.021, 11.776], [7.535, 0.045, 8.122], [6.503, 3.738, 3.472], [1.744, 10.371, 0.745], [4.174, 7.237, 6.9], [11.563, 6.173, 4.968], [0.773, 1.667, 8.152], [5.796, 1.725, 2.588], [4.205, 9.01, 12.215], [12.363, 5.013, 9.889], [5.739, 12.415, 3.822], [7.46, 11.819, 12.339], [4.054, 4.523, 8.719], [5.774, 5.201, 10.325], [8.895, 2.584, 10.278], [2.665, 11.596, 9.488], [11.703, 11.339, 8.253], [6.28, 6.228, 6.319], [12.347, 11.308, 1.504], [1.318, 10.633, 7.816], [5.129, 4.672, 1.715], [7.87, 9.817, 1.893], [9.33, 9.428, 4.425], [2.387, 5.754, 7.419], [2.137, 9.834, 11.145], [4.863, 3.008, 7.124], [0.166, 4.344, 5.791], [9.947, 5.349, 3.39], [10.106, 10.018, 12.573], [12.337, 0.888, 10.105], [1.52, 8.674, 9.128]]}}, "structure_relaxed_by_dft": {"cubic_cell_side_angstrom": 12.63, "positions_angstrom": {"H": [[10.873, 8.238, 9.469], [5.447, 0.95, 10.797], [8.982, 6.456, 3.31], [8.65, 9.068, 9.896], [1.595, 7.171, 11.932], [11.149, 5.456, 11.822], [7.059, 6.388, 1.788], [7.122, 8.108, 0.095], [8.416, 8.447, 2.069], [12.56, 10.533, 4.454], [10.321, 8.204, 7.116], [1.085, 4.817, 2.029], [8.712, 12.484, 5.075], [10.687, 10.239, 8.141], [6.451, 9.908, 1.961], [10.211, 10.253, 5.472], [11.057, 1.746, 10.164], [9.128, 6.711, 10.21], [8.654, 12.346, 7.274], [8.684, 8.349, 5.033], [6.77, 7.419, 5.344], [0.187, 0.978, 7.121], [3.938, 2.113, 6.314], [5.416, 0.029, 5.308], [5.545, 10.208, 4.833], [7.108, 9.568, 8.043], [10.502, 8.72, 3.597], [7.566, 5.877, 12.099]], "N": [[11.737, 11.901, 9.89], [8.719, 0.559, 2.522], [11.221, 9.912, 1.317], [10.834, 5.639, 0.166], [10.125, 8.381, 11.981], [8.509, 10.568, 0.478], [1.909, 4.796, 6.062], [3.876, 8.375, 5.641], [8.572, 10.499, 3.417], [0.162, 1.071, 11.776]], "Si": [[11.491, 0.889, 4.646], [4.714, 2.096, 11.441], [0.144, 11.815, 3.695], [0.935, 2.356, 0.04], [9.924, 1.688, 3.119], [8.815, 3.507, 4.107], [2.653, 6.103, 12.058], [10.296, 4.315, 1.161], [8.476, 3.056, 12.62], [3.513, 11.884, 0.596], [9.68, 8.082, 10.33], [11.447, 8.406, 2.158], [0.149, 2.759, 3.979], [7.773, 6.854, 0.575], [2.455, 8.827, 4.62], [2.444, 2.248, 3.918], [3.752, 8.285, 9.012], [5.283, 4.619, 5.206], [7.581, 4.119, 9.095], [10.21, 2.479, 8.001], [4.087, 11.303, 2.759], [11.677, 2.483, 1.71], [4.435, 6.87, 10.715], [1.494, 4.169, 11.249], [2.39, 12.454, 4.076], [0.362, 6.604, 8.457], [2.936, 4.443, 4.704], [8.496, 5.483, 7.35], [8.384, 0.134, 10.339], [6.136, 3.809, 12.215], [3.817, 2.684, 2.073], [6.933, 2.296, 7.582], [4.577, 10.537, 9.613], [11.243, 0.595, 6.966], [10.099, 7.128, 0.572], [8.111, 12.138, 3.762], [0.547, 7.45, 3.828], [1.911, 5.708, 2.906], [12.249, 3.65, 8.038], [3.037, 2.864, 10.031], [6.079, 10.644, 7.854], [7.657, 1.126, 1.21], [11.487, 0.479, 0.19], [3.105, 0.975, 8.623], [3.237, 9.027, 2.354], [8.681, 3.343, 6.413], [4.634, 9.979, 5.998], [3.625, 6.567, 1.57], [10.765, 6.773, 7.084], [2.482, 10.894, 5.817], [10.427, 11.792, 11.05], [3.071, 1.488, 0.31], [5.276, 11.041, 11.882], [7.445, 12.613, 8.127], [6.556, 3.792, 3.442], [1.787, 10.282, 0.799], [4.201, 7.258, 6.93], [11.582, 6.105, 4.968], [0.963, 1.769, 8.422], [5.844, 1.746, 2.628], [4.33, 8.957, 11.71], [12.292, 4.992, 9.969], [5.803, 12.443, 3.876], [7.478, 11.842, 12.354], [3.962, 4.408, 8.635], [5.716, 5.012, 10.187], [8.911, 2.517, 10.213], [2.508, 11.586, 9.653], [11.717, 11.306, 8.239], [6.376, 6.377, 6.344], [12.375, 11.272, 1.466], [1.307, 10.595, 7.874], [5.17, 4.634, 1.638], [7.929, 9.841, 1.941], [9.436, 9.488, 4.474], [2.405, 5.772, 7.42], [2.062, 9.728, 11.179], [4.886, 3.098, 6.913], [0.223, 4.307, 5.811], [9.98, 5.341, 3.364], [10.095, 10.018, 12.552], [12.313, 0.913, 10.151], [1.42, 8.61, 9.139]]}}, "run_times": ["melt and quenches on learned NEPs in LAMMPS, and an anneal on PET-MAD-S 1.6, 6 runs (117 to 122 atoms): 4,908 to 8,279 s each on 4 vCPUs (AMD EPYC).", "r²SCAN+rVV10 relaxation in VASP, 6 runs (117 to 122 atoms): 880 to 2,607 s each on 16 vCPUs (AMD EPYC, Intel Xeon).", "r²SCAN response to a field in VASP, 4 runs (117 to 122 atoms): 1,360 to 2,689 s each on 16 vCPUs (AMD EPYC, Intel Xeon).", "r²SCAN+rVV10 force constants in VASP, 4 runs (117 to 122 atoms): 666 to 1,088 s each on 16 vCPUs (AMD EPYC, Intel Xeon).", "r²SCAN+rVV10 elastic constants in VASP, 6 runs (117 to 122 atoms): 1,036 to 2,330 s each on 16 vCPUs (AMD EPYC).", "HSE06 levels in VASP, 4 runs (117 to 122 atoms): 104 to 165 s each on 16 vCPUs (AMD EPYC).", "r²SCAN optical spectrum in VASP, 4 runs (117 to 122 atoms): 689 to 1,137 s each on 16 vCPUs (AMD EPYC)."]}